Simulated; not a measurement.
{"formula": "CuAu2F12", "space_group": "C2/c", "property": "magnetic ground state among collinear orders", "method": {"name": "r²SCAN+U (U = 3 eV on Cu)", "program": "dft", "known_error": "It can choose the wrong order, or give one to a crystal that really has none, and on three antiferromagnets of divalent Cu in our tests, r²SCAN with a U made the strongest coupling 1.3 to 1.9 times the measured one. Its competing phases and elements may have used one too. Put on one zero, their energies agreed within 0.13 meV per atom in nine of ten, but about one magnetic run in fifty ended in another state."}, "notes": ["The moments are spins alone, and a site's is that within a sphere whose radius is about 0.4 of its atom's shortest bond.", "A label such as F2 counts that element's sites, in the structure's order.", "The values with spin–orbit coupling rest on a further run, with no atom moved and the spins started along c. All the others leave it out.", "In our tests on five chlorides and bromides, the gap in r²SCAN with a U was up to 1.5 eV too narrow. We have tested no fluoride, whose gap may be several eV too narrow.", "Where Cu is beyond divalent, the gap and the moments can be false: r²SCAN with a U gave both to LaCuO₃, whose films are paramagnetic metals (Wang et al., arXiv:2504.07369, 2025)."], "caution": "Some of these results are doubtful; see the notes after them.", "structure": {"cell": {"a": 10.306, "b": 8.396, "c": 9.828, "beta": 114.63}, "sites": [["Cu", "4e", 0, 0.1761, 0.25], ["Au", "8f", 0.2497, -0.0008, 0.6265], ["F", "8f", 0.1298, 0.159, 0.4891], ["F", "8f", 0.123, -0.0064, 0.731], ["F", "8f", 0.1338, 0.3437, 0.7398], ["F", "8f", 0.1293, 0.3362, 0.2358], ["F", "8f", 0.134, 0.1579, 0.9968], ["F", "8f", 0.1296, 0.4943, 0.4732]], "relaxed_in": "r²SCAN+U (U = 3 eV on Cu)", "starting_structure": "a guess, made by putting other elements into another crystal's structure, and relaxing or resizing it with learned potentials"}, "values": {"magnetic_order": "ferromagnetic", "kind_of_order_is_decided_in_this_method": false, "net_moment_μB_per_formula_unit": 1.0, "magnetisation_T": 0.06, "site_moments_μB": {"Cu": 0.82, "F2": 0.03, "F4": 0.04}, "with_spin_orbit": {"sizes_of_spin_moments_μB": {"Cu": 0.82}, "net_spin_moment_μB_per_formula_unit": 1.0}, "without_it_on_the_same_k_points": {"sizes_of_spin_moments_μB": {"Cu": 0.82}, "net_spin_moment_μB_per_formula_unit": 1.0}, "list_of_orders": [{"order": "spins opposed in all of the Cu–Cu pairs at 5.58 Å and none at 5.73 Å", "energy_meV_per_magnetic_atom": -0.2}, {"order": "spins opposed in half of the Cu–Cu pairs at 5.58 Å and half at 5.73 Å", "energy_meV_per_magnetic_atom": -0.2}, {"order": "spins opposed in none of the Cu–Cu pairs at 5.58 Å and all at 5.73 Å", "energy_meV_per_magnetic_atom": -0.1}, {"order": "spins opposed in none of the Cu–Cu pairs at 5.58 Å and half at 5.73 Å", "energy_meV_per_magnetic_atom": -0.1}, {"order": "parallel spins", "energy_meV_per_magnetic_atom": 0}]}, "ground_state": {"method": "r²SCAN+U", "program": "dft", "energy_above_hull_meV_per_atom": 0}, "notes_on_the_results": {"notes": ["By their coarse meshes of k-points, the list's energies can be several meV off.", "The lowest orders that were compared lie within 1 meV per magnetic atom of each other, so in this method the crystal would order only below about 10 K, if at all, unless other pairs of spins couple more strongly.", "The magnetic order is undecided, since the lowest states are too close to rank with confidence. One of them has opposed spins and no net moment, and the values are for another.", "No state is clearly lower than this one, of those found from 11 collinear starts. The list's distances and energies, per Cu, are from rougher runs with fewer k-points, on the structure relaxed from parallel spins. With the two compared states relaxed and with the full k-points, the lowest of them lies 0.1 meV per Cu below this state, which is too little to count. The gap depends on the order: in r²SCAN+U and on the same k-points, another state, with opposed spins and no net moment, has a gap that is 0.07 eV wider. In the rougher runs, an opposed order at −0.2 meV per Cu has a gap in r²SCAN+U that is 0.14 eV wider than parallel spins'. The list leaves out further states, from −0.1 up.", "The electrons with a U may settle in several states, and this is the lowest that a search found in this cell."]}}